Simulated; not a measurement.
{"formula": "Tl2AgMnBr6", "space_group": "C2/m", "property": "magnetic ground state among collinear orders", "method": {"name": "r²SCAN+U+rVV10 (U = 1.7 eV on Mn)", "program": "dft", "known_error": "On oxides and halides with a U in our tests, it told rightly whether a magnet has a net moment or is an antiferromagnet in 158 of 184, missed measured ordered moments by 0.3 μB on average, and gave an order to 10 of 11 that really have none. Its competing phases and elements may have used any of our builds. Put on one zero, their energies agreed within 0.13 meV per atom in nine of ten, but about one magnetic run in fifty ended in another state."}, "notes": ["The moments are spins alone, and a site's is that within a sphere whose radius is about 0.4 of its atom's shortest bond.", "A label such as Br1 counts that element's sites, in the structure's order.", "The values with spin–orbit coupling rest on a further run, with no atom moved and the spins started along c. All the others leave it out.", "The polarisation is averaged over about 0.1 eV."], "caution": "Some of these results are doubtful; see the notes after them.", "structure": {"cell": {"a": 12.706, "b": 7.374, "c": 7.601, "beta": 125.64}, "sites": [["Tl", "4i", 0.2482, 0, 0.7397], ["Ag", "2a", 0, 0, 0], ["Mn", "2d", 0, 0.5, 0.5], ["Br", "4i", 0.253, 0, 0.1823], ["Br", "8j", 0.0382, 0.2551, 0.2988]], "relaxed_in": "r²SCAN+U+rVV10 (U = 1.7 eV on Mn)", "starting_structure": "a calculated one from the Open Quantum Materials Database"}, "values": {"magnetic_order": "ferromagnetic", "kind_of_order_is_decided_in_this_method": true, "net_moment_μB_per_formula_unit": 4.0, "magnetisation_T": 0.16, "site_moments_μB": {"Ag": -0.18, "Mn": 4.28, "Br1": -0.06, "Br2": -0.05}, "spin_polarisation_at_fermi_level_percent": 100, "whole_band_gap_of_the_insulating_spin_eV": 3.36, "with_spin_orbit": {"sizes_of_spin_moments_μB": {"Ag": 0.18, "Mn": 4.28}, "net_spin_moment_μB_per_formula_unit": 4.01}, "without_it_on_the_same_k_points": {"sizes_of_spin_moments_μB": {"Ag": 0.18, "Mn": 4.27}, "net_spin_moment_μB_per_formula_unit": 4.0}, "list_of_orders": [{"order": "parallel spins", "energy_meV_per_magnetic_atom": 0}, {"order": "spins opposed in half of the Mn–Mn pairs at 7.33 Å and half at 7.46 Å", "energy_meV_per_magnetic_atom": 83}, {"order": "spins opposed in 3/4 of the Mn–Mn pairs at 7.33 Å and 1/4 at 7.46 Å", "energy_meV_per_magnetic_atom": 84}, {"order": "spins opposed in all of the Mn–Mn pairs at 7.33 Å and none at 7.46 Å", "energy_meV_per_magnetic_atom": 98}]}, "ground_state": {"method": "r²SCAN+U+rVV10", "program": "dft", "energy_above_hull_meV_per_atom": 33}, "notes_on_the_results": {"notes": ["By their coarse meshes of k-points, the list's energies can be several meV off.", "The pairs that Br bridges at over 140° are Ag–Br–Mn at 5.16 Å (156°) and 5.30 Å (163°), all opposed.", "This is the lowest state found from ten collinear starts. The list's distances and energies, per Mn, are from rougher runs with fewer k-points, on the structure relaxed from parallel spins. With the two compared states relaxed and with the full k-points, the best other state lies 45 meV per Mn higher. The list leaves out further states, from +101 up.", "The best other state has relaxed into a structure that differs from the ground state's by a strain of up to 4.9% and shifts of up to 0.38 Å. A start with parallel spins that is relaxed from there reaches no clearly lower form.", "The electrons with a U may settle in several states, and this is the lowest that a search found in this cell.", "It is a half-metal, with its gap in the minority spin.", "The crystal comes out as a metal with its U, which suits insulators: a U favours moments, and an order of charges or orbitals that would open a gap can be missed."]}}